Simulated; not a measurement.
{"title": "A matched pair for the selective deposition of SiO₂: Si(OH)(OtBu)₃, with aniline as the inhibitor, on Ru(0001) and on SiO₂", "precursor": "Si(OH)(OtBu)₃ [tris(tert-butoxy)(hydroxy)silane]", "inhibitor": "aniline", "co-reactant": "H₂O [water]", "series": ["Selective deposition: Si(OH)(OtBu)₃ [tris(tert-butoxy)(hydroxy)silane], after aniline, on two surfaces. The first is each member in turn, and the second is amorphous SiO₂ with 4.1 OH per nm²", "Selective deposition: each precursor, after aniline, on two surfaces. The first is bare Ru(0001), and the second is amorphous SiO₂ with 4.1 OH per nm²"], "method": "Plane-wave PAW DFT, on periodic slabs. Learned potentials quenched any glass and proposed the poses and paths, and r²SCAN+rVV10 refined the lowest, so it gives the structures, bond lengths and charges. The other functionals' energies are single points on those structures, with hybrids only where the slab has a gap. A lower pose or path may exist, and only a few sorts of first reaction were searched. On a layer those were up to three sorts at what is left of the surface, and one attack on the inhibitor.", "known_errors": "Such calculations failed our test of whether they predict a measured selectivity. A kinetic rule, which we fixed beforehand, turned their energies into a call of growth on one surface, on the other, or with no selectivity. It was right for 22 of 50 published cases (44%), where always saying “no selectivity” is right for 25. Of the 25 selective cases it got 6 and had 3 backwards, and it called 9 of the other 25 selective. Where all the functionals agreed it was right for 19 of 38. On 24 further cases it got 11, as does that same guess. This tests the slabs, the energies and that rule together, and says nothing of any one energy's accuracy. The simpler comparisons of rates that are given here weren't tested themselves, and neither they nor the methods' agreement should be read as a forecast of whether or where a film grows. Each surface is one small, ideal patch, which is taken to stay as it is. A rate is that of the most reactive site that was found, however scarce, so a face with few such sites can seem as reactive as one with many. Steps, grain boundaries, dirt, later reactions, the precursor's decomposition in the gas and the growth of nuclei are left out, so a ratio of first steps' rates isn't a film's selectivity. This method's transition states missed our check against measurements: r²SCAN+rVV10 put 18 of 19, mostly of small molecules on silicon and metals, lower against the gas than experiments do, and was off by 0.38 eV on average (76% of their mean size, or 3.7 decades in a rate at 250 °C), and rev-vdW-DF2 by 0.30 eV (59%). A second check judged r²SCAN+rVV10's mean errors by pass marks that we fixed beforehand. Its measurements are mostly of small molecules, and its desorptions mostly of weakly bound ones, near 200 K. The 55 free-energy barriers to desorption from metals were 22% off, mostly too high, which passes, but is no better than guessing one value for all (rev-vdW-DF2 was 30% off, mostly too low, and misses). Without Au and Ag r²SCAN+rVV10's error is 32%, which would miss. The 31 on bare oxides and graphite were 18% off, which passes (rev-vdW-DF2 was 29% off, and misses). The 20 prefactors of desorption were 1.5 decades off, mostly too high, which only just passes, but is no better than guessing one value for all. The 16 free-energy barriers to a first reaction on metals were 26% off, mostly too low, which misses (rev-vdW-DF2 was 26% off, mostly too low, and misses). The 14 free-energy barriers to a layer's decomposition on metals were 51% off, mostly too high, which misses, and is no better than guessing one value for all (rev-vdW-DF2 was 50% off, and misses). The worst was four times too high, in a perfect layer that left its fragments no free site, and 3 more layers gave no value. The 10 chances that a precursor reacts at a collision were 4.2 decades off, too high in 8, which misses, and is no better than guessing one value for all (rev-vdW-DF2 was 4.0 decades off, too high in 8, and misses). About half of those references are our estimates from the dose that saturates a face, whereas the calculation is for its best site. The 12 chances that H₂ or CH₄ reacts at a collision with a metal were 1.6 decades off, too high in 12, which passes (rev-vdW-DF2 was 1.0 decades off, too high in 10, and passes). The 43 full layers' densities were 27% off, which misses. On metals the outcome was right for 42 of 43 molecules that react on heating, and 18 of 27 that leave whole, which misses. Another 5 of its slowest cases hadn't ended. No rate was checked for a precursor of Mo, Ru or Hf, on a native oxide, or for any precursor on a layer. The SiO₂ slab isn't in its lowest form. The values here count from the slab as it was prepared, unless they say otherwise.", "definitions": "Energies are electronic ones, in eV, with no zero-point term. A binding energy, a top and a reaction energy count from the surface and the molecule apart, and are negative where they lie lower. A reaction's top is its highest saddle, or what stands in for one, and its products may lie higher still. Its barrier is that top above the whole molecule's bound state, as it's given. No barrier was searched between that state and the gas or a path's start, so the desorption barrier is taken as the binding's size. A reaction's values are those of the site where its path was followed, and its product may lie lower at another. A table of the fastest reaction's rates takes each method's own fastest at each temperature. But on a layer each reaction's way in from the gas was followed too, and gives the top where it's the harder step. A layer's loss counts from the intact layer, with any co-reactant apart. It's that of one of the better-held molecules, so a weaker one may go sooner, and the last ones later. A method that has no value for it is given r²SCAN+rVV10's in the fates. Those and the uptakes are a freshly dosed layer's, before any co-reactant. A star marks what is bound to the surface, and ·H a molecule or ligand that has taken up a hydrogen.", "rates": {"about": "Rates are by transition-state theory, from each named method's energies on r²SCAN+rVV10's structures, with a value for each temperature. The spread is the range of the methods' logarithms. rev-vdW-DF2 and optB88-vdW are close kin, so their agreement shows little. Gases are ideal, with their translation, rigid rotation, symmetry number and spin. Calculated vibrations are r²SCAN+rVV10's harmonic ones, of the whole molecule and of the surface's light atoms that it engages. A small imaginary one counts as real, and any under 50 cm⁻¹ is raised to that. Estimated vibrations come from a rule of ours, which turns a gas's rigid motions into soft vibrations and is fitted to calculated ones, so their prefactors are only typical ones. On 919 calculated states, most of them outside that fit, it misses the free energy's thermal part by 12% on average (about 13-fold in a rate at 280 °C), and by far more with bulky ligands, so it's shifted to match a like calculated state where there is one. For a bulky precursor that is bonded or reacting on an insulator's layer, that shift instead comes from fits of ours to how tightly its structure is held, made on about 4,000 calculated states. With each face left out in turn, they miss those states' thermal part by 5% on average (about threefold in a rate at 250 °C). They're less sure in the most crowded states, and at a top that is no saddle. On a conductor's layer the same fits are used, and are less sure, since they were made on insulators. They're corrected there by half of their mean miss on the clean face, for that precursor or else for others. Every site is taken to cover 0.2 nm², to match the calculated one, to ignore its neighbours and to trap each molecule that strikes it while it's empty. Desorption follows from that by detailed balance. “At once” marks a constant over kT/h, about 10¹³ s⁻¹, where this theory fails and no spread is given. A reaction's rate is how fast an unreacted site is converted for good, if that were its only reaction. A product can fall back until its by-product leaves, or until a further step uses it up, which is assumed to take a second. Only the time that a site spends unreacted is counted, so a rate can exceed that step's. A reaction with no barrier, whose product lies below the bound molecule, is taken straight from the gas, with no wait as that molecule, so its rate is an upper limit. A layer's group that leaves as a molecule counts as lost only once it's in the gas. An H atom that splits off an arriving molecule on a metal is assumed not to return. The rate includes the wait for a molecule, so it can't exceed the collisions, and methods that all reach that limit may still differ on the barrier. Tunnelling, other conformers and a weakly bound molecule's free gliding are left out, so the spread isn't the whole error. These are single steps on an ideal face, and not rates of growth.", "celsius": [150, 250, 350], "pressures_Pa": {"precursor": 10, "inhibitor": 100, "co-reactant": 100}}, "surfaces": {"Ru(0001)": {"is": "bare Ru(0001)", "work_function_eV": {"r²SCAN+rVV10": 5.15}}, "SiO₂": {"is": "amorphous SiO₂ with 4.1 OH per nm²", "note": "This is one patch of 1.5 nm² of one glass, whose sites differ from each other and from other patches'. It has strained small rings, and hollows about 5 Å deep.", "slab's_band_edges_from_the_vacuum_eV": {"r²SCAN+rVV10": {"highest_filled": -8.15, "lowest_empty": -1.93}, "HSE06-D3(BJ)": {"highest_filled": -9.09, "lowest_empty": -1.75}}}}, "precursor_on_the_clean_surfaces": {"Ru(0001)": {"cell": "1.01 nm², 64 atoms before the gas, 3×3 k-points and 540 eV", "doubts": ["Some of these results are doubtful; see the notes after them."], "whole_molecule": {"held_by": "1 bond between its O and the face's Ru", "shortest_distances_Å": {"its O to the face's Ru": 2.21}, "bader_charge_of_the_bound_molecule_e": -0.07, "binding_energy_eV": {"r²SCAN+rVV10": -1.77, "rev-vdW-DF2": -1.39, "optB88-vdW": -1.7, "spread": "0.38 eV (21%)"}, "vibrations": "calculated", "desorption": {"log10_prefactor_per_second_at_250_C": 18.3, "log10_rate_constant_per_second": {"r²SCAN+rVV10": [-2.4, 1.6, 4.3], "rev-vdW-DF2": [2.1, 5.3, 7.3], "optB88-vdW": [-1.5, 2.3, 4.8], "spread": [4.5, 3.7, 3.0]}}}, "fastest_reaction_by_r²SCAN+rVV10_at_250_C": {"equation": "Si(OH)(OtBu)₃ → C₁₂H₂₇O₄Si* + H*, by O–H scission", "doubts": ["Some of these results are doubtful; see the notes after them."], "sort": "scission of its O–H bond", "lengths_at_its_top_Å": {"O–H, parting": 1.31}, "bader_charge_of_the_gas's_atoms_at_its_end_e": -0.95, "barrier_eV": {"r²SCAN+rVV10": 0.45, "rev-vdW-DF2": 0.53, "optB88-vdW": 0.61, "spread": "0.16 eV (36%)"}, "top_eV": {"r²SCAN+rVV10": -1.32, "rev-vdW-DF2": -0.86, "optB88-vdW": -1.09, "spread": "0.46 eV (35%)"}, "reaction_energy_eV": {"r²SCAN+rVV10": -2.84, "rev-vdW-DF2": -2.23, "optB88-vdW": -2.47, "spread": "0.61 eV (21%)"}, "vibrations": "calculated and estimated", "log10_prefactor_per_second_at_250_C": 12.1, "notes_on_the_results": {"doubts": ["On its path the molecule comes near its periodic image, so the values include that contact.", "Its reaction energy is that of a lower form of the product, to which no way was calculated."]}}, "log10_rate_of_the_fastest_reaction_per_site_per_second": {"r²SCAN+rVV10": [4.2, 4.2, 4.1], "rev-vdW-DF2": [4.2, 4.2, 4.1], "optB88-vdW": [4.2, 4.2, 4.1], "spread": [0.0, 0.0, 0.0]}, "other_reactions": [{"equation": "Si(OH)(OtBu)₃ → Si(OH)(OtBu)₂* + OtBu*", "doubts": ["Some of these results are doubtful; see the notes after them."], "r²SCAN+rVV10": {"reaction_energy_eV": -2.63}, "notes_on_the_results": {"doubts": ["On its path the molecule comes near its periodic image, so the values include that contact.", "Its reaction energy is that of a lower form of the product, to which no way was calculated."]}}, {"equation": "Si(OH)(OtBu)₃ → Si(OtBu)₃* + OH*", "doubts": ["Some of these results are doubtful; see the notes after them."], "r²SCAN+rVV10": {"top_eV": -0.93, "reaction_energy_eV": -2.1}, "notes_on_the_results": {"doubts": ["At 250 °C its product mostly falls back.", "Another proposed path, which might be lower, came to nothing in DFT.", "On its path the molecule comes near its periodic image, so the values include that contact.", "Its reaction energy is that of a lower form of the product, to which no way was calculated."]}}], "notes_on_the_results": {"doubts": ["The bound molecule comes within 2.6 Å of its periodic image, so its energy includes that contact."]}}, "SiO₂": {"cell": "1.45 nm², 101 atoms before the gas, 1×1 k-points and 540 eV", "whole_molecule": {"held_by": "2 hydrogen bonds between its O and the face's H", "shortest_distances_Å": {"its O to the face's H": 1.61}, "bader_charge_of_the_bound_molecule_e": 0.08, "binding_energy_eV": {"r²SCAN+rVV10": -1.54, "rev-vdW-DF2": -1.44, "optB88-vdW": -1.87, "HSE06-D3(BJ)": -1.63, "ωB97M-V": -1.57, "spread": "0.43 eV (28%)"}, "vibrations": "calculated", "desorption": {"log10_prefactor_per_second_at_250_C": 19.8, "log10_rate_constant_per_second": {"r²SCAN+rVV10": [2.5, 5.8, 8.0], "rev-vdW-DF2": [3.6, 6.7, 8.8], "optB88-vdW": [-1.4, 2.7, 5.4], "HSE06-D3(BJ)": [1.4, 4.9, 7.3], "ωB97M-V": [2.2, 5.6, 7.8], "spread": [5.0, 4.0, 3.4]}}}, "fastest_reaction_by_r²SCAN+rVV10_at_250_C": {"equation": "Si(OH)(OtBu)₃ → C₁₂H₂₇O₄Si* + H*, by O–H scission, opening one of the face's Si–O bonds", "doubts": ["Some of these results are doubtful; see the notes after them."], "sort": "scission of its O–H bond", "lengths_at_its_top_Å": {"O–H, parting": 1.16, "O–Si, parting": 1.85, "H–O, forming": 1.24, "O–Si, forming": 1.78}, "bader_charge_of_the_gas's_atoms_at_its_end_e": -0.14, "barrier_eV": {"r²SCAN+rVV10": 1.27, "rev-vdW-DF2": 1.26, "optB88-vdW": 1.32, "HSE06-D3(BJ)": 1.3, "ωB97M-V": 1.3, "spread": "0.06 eV (5%)"}, "top_eV": {"r²SCAN+rVV10": -0.26, "rev-vdW-DF2": -0.18, "optB88-vdW": -0.54, "HSE06-D3(BJ)": -0.33, "ωB97M-V": -0.26, "spread": "0.36 eV (138%)"}, "reaction_energy_eV": {"r²SCAN+rVV10": -1.61, "rev-vdW-DF2": -1.4, "optB88-vdW": -1.84, "HSE06-D3(BJ)": -1.61, "ωB97M-V": -1.69, "spread": "0.44 eV (27%)"}, "vibrations": "calculated", "log10_prefactor_per_second_at_250_C": 12.6, "notes_on_the_results": {"doubts": ["By r²SCAN+rVV10 at 250 °C its product mostly falls back, so its rate rests on the assumed further step, and would be higher if that is quicker.", "Its reaction energy is that of a lower form of the product, to which no way was calculated."]}}, "log10_rate_of_the_fastest_reaction_per_site_per_second": {"r²SCAN+rVV10": [-1.6, -2.0, -2.8], "rev-vdW-DF2": [-1.9, -3.7, -3.6], "optB88-vdW": [-2.2, -1.2, -0.5], "HSE06-D3(BJ)": [-2.0, -2.0, -2.6], "ωB97M-V": [-1.9, -1.3, -2.9], "spread": [0.6, 2.5, 3.1]}, "other_reactions": [{"equation": "O–H* + Si(OH)(OtBu)₃ → O–Si(OH)(OtBu)₂* + tBuOH", "r²SCAN+rVV10": {"reaction_energy_with_the_by_product_in_the_gas_eV": -1.13}}, {"equation": "OH* + Si(OH)(OtBu)₃ → C₁₂H₂₇O₄Si* + H₂O", "r²SCAN+rVV10": {"top_eV": -0.05, "reaction_energy_with_the_by_product_in_the_gas_eV": -0.79, "the_same_with_the_product_settled_to_a_lower_form_which_the_rates_do_not_use_eV": -0.9}}, {"equation": "O–H* + Si(OH)(OtBu)₃ → O–Si(OtBu)₃* + H₂O", "r²SCAN+rVV10": {"top_eV": 0.05, "reaction_energy_with_the_by_product_in_the_gas_eV": -1.06}}]}}, "inhibitor_on_the_clean_surfaces": {"Ru(0001)": {"cell": "1.01 nm², 64 atoms before the gas, 3×3 k-points and 510 eV", "whole_molecule": {"held_by": "3 bonds between its C and the face's Ru and 1 bond between its N and the face's Ru", "shortest_distances_Å": {"its C to the face's Ru": 2.15, "its N to the face's Ru": 2.21}, "its_most_stretched_bond": "C–C, by 4%", "bader_charge_of_the_bound_molecule_e": -0.29, "binding_energy_eV": {"r²SCAN+rVV10": -3.48, "rev-vdW-DF2": -3.03, "optB88-vdW": -2.75, "spread": "0.73 eV (21%)"}, "vibrations": "calculated", "desorption": {"log10_prefactor_per_second_at_250_C": 19.0, "log10_rate_constant_per_second": {"r²SCAN+rVV10": [-22.2, -14.3, -8.9], "rev-vdW-DF2": [-16.8, -10.0, -5.3], "optB88-vdW": [-13.5, -7.2, -3.0], "spread": [8.7, 7.1, 5.9]}}}, "fastest_reaction_by_r²SCAN+rVV10_at_250_C": {"equation": "aniline → NHPh* + H*, by N–H scission", "doubts": ["Some of these results are doubtful; see the notes after them."], "sort": "scission of its N–H bond", "lengths_at_its_top_Å": {"N–H, parting": 1.45}, "bader_charge_of_the_gas's_atoms_at_its_end_e": -1.01, "barrier_eV": {"r²SCAN+rVV10": 0.95, "rev-vdW-DF2": 0.91, "optB88-vdW": 0.94, "spread": "0.04 eV (4%)"}, "reaction_energy_eV": {"r²SCAN+rVV10": -3.47, "rev-vdW-DF2": -3.03, "optB88-vdW": -2.73, "spread": "0.74 eV (21%)"}, "vibrations": "calculated and estimated", "log10_prefactor_per_second_at_250_C": 13.3, "notes_on_the_results": {"doubts": ["By r²SCAN+rVV10 at 250 °C its H could return within a second, so its rate holds only if that H is carried off.", "Its reaction energy is that of a lower form of the product, to which no way was calculated."]}}, "log10_rate_of_the_fastest_reaction_per_site_per_second": {"r²SCAN+rVV10": [4.1, 5.3, 5.3], "rev-vdW-DF2": [4.6, 5.3, 5.3], "optB88-vdW": [4.2, 5.3, 5.3], "spread": [0.5, 0.0, 0.0]}, "other_reactions": [{"equation": "aniline → C₆H₆N* + H*, by C–H scission", "r²SCAN+rVV10": {"reaction_energy_eV": -3.14}}]}, "SiO₂": {"cell": "1.45 nm², 101 atoms before the gas, 1×1 k-points and 540 eV", "whole_molecule": {"held_by": "1 hydrogen bond between its N and the face's H", "shortest_distances_Å": {"its N to the face's H": 1.73}, "bader_charge_of_the_bound_molecule_e": 0.11, "binding_energy_eV": {"r²SCAN+rVV10": -1.13, "rev-vdW-DF2": -1.03, "optB88-vdW": -1.3, "HSE06-D3(BJ)": -1.16, "ωB97M-V": -1.17, "spread": "0.27 eV (24%)"}, "vibrations": "calculated", "desorption": {"log10_prefactor_per_second_at_250_C": 17.4, "log10_rate_constant_per_second": {"r²SCAN+rVV10": [5.1, 7.5, 9.0], "rev-vdW-DF2": [6.3, 8.5, 9.9], "optB88-vdW": [3.1, 5.8, 7.7], "HSE06-D3(BJ)": [4.7, 7.2, 8.8], "ωB97M-V": [4.7, 7.1, 8.7], "spread": [3.2, 2.7, 2.2]}}}, "fastest_reaction_by_r²SCAN+rVV10_at_250_C": {"equation": "OH* + aniline → NHPh* + H₂O", "doubts": ["Some of these results are doubtful; see the notes after them."], "sort": "condensation of its N–H with the face's O–H group", "lengths_at_its_top_Å": {"N–H, parting": 1.34, "O–H, parting": 1.34, "Si–N, forming": 1.85, "H–O, forming": 1.18}, "barrier_eV": {"r²SCAN+rVV10": 1.66, "rev-vdW-DF2": 1.54, "optB88-vdW": 1.68, "HSE06-D3(BJ)": 1.67, "ωB97M-V": 1.8, "spread": "0.26 eV (16%)"}, "desorption_barrier_of_the_by_product_eV": {"r²SCAN+rVV10": 0.5, "rev-vdW-DF2": 0.38, "optB88-vdW": 0.46, "HSE06-D3(BJ)": 0.39, "ωB97M-V": 0.47, "spread": "0.12 eV (24%)"}, "vibrations": "calculated", "log10_prefactor_per_second_at_250_C": 11.8, "notes_on_the_results": {"doubts": ["An approximate top stands in for its transition state, so its rate is rough.", "Its top is a saddle that a separate search of ours found, and wasn't converged again here."]}}, "log10_rate_of_the_fastest_reaction_per_site_per_second": {"r²SCAN+rVV10": [-6.4, -4.9, -4.1], "rev-vdW-DF2": [-5.8, -4.7, -4.0], "optB88-vdW": [-6.5, -3.6, -3.0], "HSE06-D3(BJ)": [-6.5, -4.7, -4.0], "ωB97M-V": [-8.1, -5.9, -5.0], "spread": [2.3, 2.3, 2.0]}, "other_reactions": [{"equation": "aniline → NHPh* + H*, by N–H scission, opening one of the face's Si–O bonds", "r²SCAN+rVV10": {"reaction_energy_eV": -0.46}, "notes_on_the_results": {"doubts": ["At 250 °C its product mostly falls back."]}}]}}, "inhibitor_layers": {"Ru(0001)": {"form": "a layer of C₆H₆N from aniline, held by N–Ru and C–Ru bonds (aniline → C₆H₆N* + ½ H₂)", "molecules_in_the_cell": 3, "molecules_per_nm2": 1.9, "height_Å": 2.6, "bonds_to_the_face": {"N–Ru": {"for_each_molecule": 1.0, "mean_Å": 2.14}, "C–Ru": {"for_each_molecule": 4.7, "mean_Å": 2.28}}, "share_of_the_face_hidden_from_above": 0.74, "widest_opening_from_above_Å": 3.6, "widest_opening_with_one_missing_Å": 6.8, "energy_of_adding_the_first_eV": {"r²SCAN+rVV10": -2.85, "rev-vdW-DF2": -2.47, "optB88-vdW": -2.26, "spread": "0.59 eV (21%)"}, "loss_by_H₂O": {"equation": "C₆H₆N* + H₂O → aniline + OH*", "doubts": ["Some of these results are doubtful; see the notes after them."], "top_eV": {"rev-vdW-DF2": -0.77, "optB88-vdW": -0.76}, "note": "In r²SCAN+rVV10 its top is crossed far faster than this, and the rate is set by the escape of what leaves.", "reaction_energy_with_the_by_product_adsorbed_eV": {"rev-vdW-DF2": -0.86, "optB88-vdW": -0.87}, "reaction_energy_with_the_by_product_in_the_gas_eV": {"r²SCAN+rVV10": 2.12, "rev-vdW-DF2": 1.84, "optB88-vdW": 1.59, "spread": "0.53 eV (25%)"}, "the_same_with_the_product_settled_to_a_lower_form_which_the_rates_do_not_use_eV": {"r²SCAN+rVV10": 1.93, "rev-vdW-DF2": 1.71, "optB88-vdW": 1.5, "spread": "0.43 eV (22%)"}, "vibrations": "calculated", "notes_on_the_results": {"doubts": ["The layer is crowded, in that its weakest molecule gains 0.5 eV less than a lone one in r²SCAN+rVV10. Any one molecule's loss can relieve that, so a fast loss may only thin the layer."]}}}, "SiO₂": {"form": "a layer of C₆H₆N from aniline, held by N–Si bonds, in place of some of the face's OH (aniline + OH* → C₆H₆N* + H₂O)", "molecules_in_the_cell": 5, "molecules_per_nm2": 3.4, "height_Å": 3.9, "bonds_to_the_face": {"N–Si": {"mean_Å": 1.7}}, "hydrogen_bonds": {"the face's O–H to its N": {"for_each_molecule": 0.2, "mean_Å": 1.78}, "its N–H to the face's O": {"for_each_molecule": 0.2, "mean_Å": 2.17}}, "share_of_the_face_hidden_from_above": 0.81, "widest_opening_from_above_Å": 3.2, "widest_opening_with_one_missing_Å": 4.3, "energy_of_adding_the_first_eV": {"r²SCAN+rVV10": 0.11, "rev-vdW-DF2": 0.12, "optB88-vdW": -0.07, "HSE06-D3(BJ)": -0.05, "ωB97M-V": 0.0, "spread": "0.19 eV (173%)"}, "notes_on_the_results": {"doubts": ["By r²SCAN+rVV10 this form wouldn't be taken up in 100 s at 100 Pa and then stay for a second, between 100 and 300 °C, so the layer may not form.", "At 200 °C, with the inhibitor at 100 Pa and what it gives off at 0.1 Pa, this layer's free energy is about 0.4 eV a cell above that of a layer of 1 molecule, by r²SCAN+rVV10 and a lone molecule's thermal terms. So it would fill only with more of the inhibitor, or less of that gas."]}}}, "precursor_on_a_full_layer": {"Ru(0001)": {"cell": "1.57 nm², with 139 atoms in the slab and its layer, 2×2 k-points and a cutoff of 540 eV", "not_searched": ["The clean face's reaction Si(OH)(OtBu)₃ → Si(OtBu)₃* + OH* wasn't searched here."], "whole_molecule": {"held_by": "hydrogen bonding of its H to an inhibitor's N and hydrogen bonding of its O to an inhibitor's H", "shortest_distances_Å": {"its O to an inhibitor's H": 2.25, "its H to an inhibitor's N": 1.74}, "height_of_its_Si_above_the_undisturbed_layer's_highest_heavy_atom_Å": 2.5, "bader_charge_of_the_bound_molecule_e": -0.08, "binding_energy_eV": {"r²SCAN+rVV10": -1.57, "rev-vdW-DF2": -1.37, "optB88-vdW": -1.72, "spread": "0.35 eV (22%)"}, "vibrations": "estimated", "desorption": {"log10_prefactor_per_second_at_250_C": 19.7, "log10_rate_constant_per_second": {"r²SCAN+rVV10": [2.3, 5.6, 7.9], "rev-vdW-DF2": [4.7, 7.6, 9.5], "optB88-vdW": [0.5, 4.2, 6.7], "spread": [4.2, 3.4, 2.8]}}}, "fastest_reaction_by_r²SCAN+rVV10_at_250_C": {"equation": "Si(OH)(OtBu)₃ → C₁₂H₂₇O₄Si* + H*, by O–H scission", "doubts": ["Some of these results are doubtful; see the notes after them."], "sort": "scission of its O–H bond", "lengths_at_its_top_Å": {"O–H, parting": 1.4}, "barrier_eV": {"r²SCAN+rVV10": 0.86, "rev-vdW-DF2": 0.92, "optB88-vdW": 0.94, "spread": "0.08 eV (9%)"}, "top_eV": {"r²SCAN+rVV10": -0.71, "rev-vdW-DF2": -0.45, "optB88-vdW": -0.78, "spread": "0.33 eV (46%)"}, "reaction_energy_eV": {"r²SCAN+rVV10": -1.67, "rev-vdW-DF2": -1.23, "optB88-vdW": -1.58, "spread": "0.44 eV (26%)"}, "vibrations": "estimated", "log10_prefactor_per_second_at_250_C": 11.7, "notes_on_the_results": {"doubts": ["By r²SCAN+rVV10 at 250 °C its H could return within a second, so its rate holds only if that H is carried off."]}}, "log10_rate_of_the_fastest_reaction_per_site_per_second": {"r²SCAN+rVV10": [3.5, 3.6, 2.5], "rev-vdW-DF2": [2.3, 1.2, 0.4], "optB88-vdW": [2.7, 3.8, 3.1], "spread": [1.2, 2.6, 2.7]}, "other_reactions": [{"equation": "[C₆H₆N]* + Si(OH)(OtBu)₃ → OH* + [C₆H₆N]Si(OtBu)₃*, where the inhibitor's group is in square brackets", "doubts": ["Some of these results are doubtful; see the notes after them."], "r²SCAN+rVV10": {"top_eV": -0.16, "reaction_energy_eV": -0.75}, "notes_on_the_results": {"doubts": ["At 250 °C its product mostly falls back.", "Its saddle wasn't followed down to the reactants and the products."]}}]}, "SiO₂": "It wasn't calculated, since this layer isn't shown to stay at any of these temperatures, by any of the methods."}, "precursor_on_a_layer_with_one_molecule_missing": {"Ru(0001)": {"cell": "1.57 nm², with 126 atoms in the slab and its layer, 2×2 k-points and a cutoff of 540 eV", "not_searched": ["No further reaction was searched, since in the learned potential the precursor reacts freely with the face itself."], "whole_molecule": {"held_by": "bonding of its O to the face's Ru and hydrogen bonding of its H to an inhibitor's N", "shortest_distances_Å": {"its H to an inhibitor's N": 1.56, "its O to the face's Ru": 2.31}, "height_of_its_Si_above_the_undisturbed_layer's_highest_heavy_atom_Å": 1.4, "bader_charge_of_the_bound_molecule_e": -0.11, "binding_energy_eV": {"r²SCAN+rVV10": -1.89, "rev-vdW-DF2": -1.51, "optB88-vdW": -1.83, "spread": "0.38 eV (20%)"}, "vibrations": "estimated", "desorption": {"log10_prefactor_per_second_at_250_C": 19.8, "log10_rate_constant_per_second": {"r²SCAN+rVV10": [-2.3, 2.0, 4.8], "rev-vdW-DF2": [2.3, 5.6, 7.9], "optB88-vdW": [-1.6, 2.5, 5.3], "spread": [4.6, 3.6, 3.1]}}}, "fastest_reaction_by_r²SCAN+rVV10_at_250_C": {"equation": "Si(OH)(OtBu)₃ → C₁₂H₂₇O₄Si* + H*, by O–H scission, with the H going to an inhibitor's N", "doubts": ["Some of these results are doubtful; see the notes after them."], "sort": "scission of its O–H bond at an inhibitor's N", "lengths_at_its_top_Å": {"O–H, parting": 1.22}, "barrier_eV": {"r²SCAN+rVV10": 0.06, "rev-vdW-DF2": 0.03, "optB88-vdW": 0.04, "spread": "0.03 eV"}, "top_eV": {"r²SCAN+rVV10": -1.83, "rev-vdW-DF2": -1.47, "optB88-vdW": -1.79, "spread": "0.36 eV (20%)"}, "reaction_energy_eV": {"r²SCAN+rVV10": -2.23, "rev-vdW-DF2": -1.79, "optB88-vdW": -2.11, "spread": "0.44 eV (20%)"}, "vibrations": "estimated", "log10_prefactor_per_second_at_250_C": 12.4, "notes_on_the_results": {"doubts": ["By r²SCAN+rVV10 at 250 °C its product mostly falls back, so its rate rests on the assumed further step, and would be higher if that is quicker.", "Its saddle wasn't followed down to the reactants and the products."]}}, "log10_rate_of_the_fastest_reaction_per_site_per_second": {"r²SCAN+rVV10": [4.2, 2.4, 1.1], "rev-vdW-DF2": [2.4, 0.4, -2.3], "optB88-vdW": [4.2, 1.8, 0.2], "spread": [1.8, 2.0, 3.4]}, "other_reactions": [{"equation": "Si(OH)(OtBu)₃ → its products* (N–H formed and O–H parted)", "doubts": ["Some of these results are doubtful; see the notes after them."], "r²SCAN+rVV10": {"reaction_energy_eV": -2.02}, "notes_on_the_results": {"doubts": ["No barrier was found.", "At 250 °C its product mostly falls back.", "That nothing hinders its way from the gas is the learned potential's finding alone."]}}]}, "SiO₂": "It wasn't calculated, since this layer isn't shown to stay at any of these temperatures, by any of the methods."}, "comparison": {"about": "These are calculated steps on ideal slabs, and no forecast of whether or where a film grows, even where the methods agree. A rule that we built on such steps called 22 of 50 published cases of selective deposition rightly (44%), where always saying “no selectivity” gets 25. What follows comes from the same states as the rates above. The precursor's uptake is how often an empty site gains it for at least a second. Where the bound molecule stays that long, every collision is assumed to count, less any that a calculated saddle before that state turns back. Otherwise it's the collisions times the chance of its likeliest reaction that leaves its central atom there. It has a range where a product can fall back or carry that atom off, or where the whole molecule, if it ignored its neighbours, would fill most sites but leaves within a second, as the further step that uses that state up takes a second or no time. Where r²SCAN+rVV10 has a by-product leave within that second, its calculated exit is the further step, and gives no range. By our own criterion the inhibitor stays where a lone molecule takes the layer's form within 100 s at 100 Pa, and then can't return to the gas within a second. A form that loses an H to a metal, or an acidic one to a bare metallic nitride's N or a metal's adsorbed O (whose hop to the metal is assumed), stays instead unless it's over 0.2 eV uphill in free energy, with that H adsorbed or gone as H₂ at 0.1 Pa, and always where we lack the H's energy. The layer is then taken to be complete, unless heat removes one of its molecules, or takes one over the top of a scission on a metal (other than a β hydrogen's), within a second, which may only thin it, and the precursor then has no rate. Nor has it where a form that wouldn't last crosses such a top, or loses one of two fragments other than H, sooner than it returns to the gas. Otherwise, where no form stays the surface is taken to be clean, though a few molecules may still break there, and where only another form does, whose layer wasn't calculated, the precursor has no rate. A layer is full by our own cut-off on what a further molecule gains, and a missing molecule's site is as it was before the inhibitor came. Further bonds, cross-links and reactions of a molecule's leftover ligands are left out, and only a few sorts of loss were searched. A form that has given off a by-product is assumed not to return, though on a hydroxylated oxide it might, by taking a neighbouring OH's proton.", "the_inhibitor's_fate": {"Ru(0001)": {"note": "These leave out its decomposition, which has no calculated rate.", "r²SCAN+rVV10": ["stays unless it decomposes", "stays unless it decomposes", "stays unless it decomposes"], "rev-vdW-DF2": ["stays unless it decomposes", "stays unless it decomposes", "stays unless it decomposes"], "optB88-vdW": ["stays unless it decomposes", "stays unless it decomposes", "stays unless it decomposes"]}, "SiO₂": {"r²SCAN+rVV10": ["reacts too slowly to stay", "reacts too slowly to stay", "reacts too slowly to stay"], "rev-vdW-DF2": ["reacts too slowly to stay", "reacts too slowly to stay", "reacts too slowly to stay"], "optB88-vdW": ["reacts too slowly to stay", "reacts too slowly to stay", "reacts too slowly to stay"], "HSE06-D3(BJ)": ["reacts too slowly to stay", "reacts too slowly to stay", "reacts too slowly to stay"], "ωB97M-V": ["reacts too slowly to stay", "reacts too slowly to stay", "reacts too slowly to stay"]}}, "log10_of_the_precursor's_uptake_on_Ru(0001)_over_that_on_SiO₂": {"without the inhibitor": {"r²SCAN+rVV10": ["0.0 to 4.1", "4.7 to 6.1", "5.1 to 6.9"], "rev-vdW-DF2": ["0.0 to 5.4", "5.5 to 7.8", "5.8 to 7.7"], "optB88-vdW": [0.0, "0.0 to 3.9", "2.9 to 4.6"], "spread": [5.4, 5.5, 3.1]}}, "at_250_C": {"the inhibitor": "By r²SCAN+rVV10, on Ru(0001) the inhibitor stays unless it decomposes, and on SiO₂ it reacts too slowly to stay. On Ru(0001) one more molecule would still lower the free energy, by about 0.2 eV, so a real layer may be denser, and may block better. On Ru(0001) no rate is given for the layer's loss by heat. On SiO₂ the inhibitor would react in about 10^4.9 s, so a longer dose or a slightly lower barrier would leave some of it. On SiO₂ the inhibitor's own barrier is rough, as its top is no saddle.", "without the inhibitor": "By r²SCAN+rVV10, on Ru(0001) the precursor is taken up by reacting (Si(OH)(OtBu)₃ → C₁₂H₂₇O₄Si* + H*, by O–H scission), at about 10^4 s⁻¹. On SiO₂ the precursor is taken up by reacting (Si(OH)(OtBu)₃ → C₁₂H₂₇O₄Si* + H*, by O–H scission, opening one of the face's Si–O bonds), at about 10^-2 s⁻¹, or at about 10^-1 s⁻¹ if that product, which can fall back, is used up at once. Its calculated uptake is at least tenfold faster on Ru(0001) by r²SCAN+rVV10 and rev-vdW-DF2, but left undecided between the two by optB88-vdW. It's over 1 s⁻¹ on both by optB88-vdW."}}, "run_times": {"about": "Measured hours of all the calculations that this pair draws on, most of which other records share. A card is a GPU.", "programs": ["dft", "dft", "PET-MAD-S 1.6.0", "simple-dftd3 1.7"], "r²SCAN+rVV10": {"core_hours": 1796.45}, "rev-vdW-DF2": {"core_hours": 257.72}, "optB88-vdW": {"core_hours": 246.26}, "HSE06-D3(BJ)": {"core_hours": 34.4, "card_hours": 0.09}, "ωB97M-V": {"core_hours": 108.18, "card_hours": 0.17}, "searches, and other runs": {"core_hours": 599.06, "card_hours": 0.34}}}